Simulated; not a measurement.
{"formula": "Li2Ag4P6O18·2H2O", "space_group": "P-1", "property": "electric field gradients and quadrupole couplings", "method": {"name": "r²SCAN", "program": "dft", "known_error": "In our tests on 74 crystals, 83 quadrupole couplings of various elements lay typically 10% from the measured ones, and within 25% four times in five, though small ones can be far off."}, "notes": ["The gradients are for atoms at rest. Vzz is the tensor's principal value of largest size. A coupling is the size of eQVzz/h, for the isotope's tabulated quadrupole moment Q (Stone, IAEA, INDC(NDS)-0833, 2021). A site's number counts its element's sites in the structure's order.", "Our tests had no ²H. Where water or a CH₃, NH₃ or NH₄ group turns, a measured coupling is an average, and can be far smaller.", "The remaining notes are on the crystal's structure and ground state.", "r²SCAN puts Cu's and Ag's filled d levels too high, so such a compound's gap is typically 0.8 to 1.5 eV too narrow, and can close."], "caution": "Some of these results are doubtful; see the notes after them.", "values": {"sites": {"Li": {"Vzz_1e21_V_per_m2": 0.037, "asymmetry": 0.86, "Vzz_axis": "at 60° to its shortest bond (to O)", "isotope": "7Li", "quadrupole_coupling_size_MHz": 0.036, "highest_NQR_line_MHz": 0.02}, "Ag1": {"Vzz_1e21_V_per_m2": 9.64, "asymmetry": 0.76}, "Ag2": {"Vzz_1e21_V_per_m2": -6.98, "asymmetry": 0.84}, "H1": {"Vzz_1e21_V_per_m2": 3.52, "asymmetry": 0.1, "isotope": "2H", "quadrupole_coupling_size_MHz": 0.243, "highest_NQR_line_MHz": 0.188}, "H2": {"Vzz_1e21_V_per_m2": 3.35, "asymmetry": 0.12, "isotope": "2H", "quadrupole_coupling_size_MHz": 0.231, "highest_NQR_line_MHz": 0.18}, "P1": {"Vzz_1e21_V_per_m2": -7.59, "asymmetry": 0.45}, "P2": {"Vzz_1e21_V_per_m2": -7.34, "asymmetry": 0.65}, "P3": {"Vzz_1e21_V_per_m2": -8.08, "asymmetry": 0.58}, "O1": {"Vzz_1e21_V_per_m2": 13.4, "asymmetry": 0.46, "isotope": "17O", "quadrupole_coupling_size_MHz": 8.26, "highest_NQR_line_MHz": 2.39}, "O2": {"Vzz_1e21_V_per_m2": 13.8, "asymmetry": 0.35, "isotope": "17O", "quadrupole_coupling_size_MHz": 8.53, "highest_NQR_line_MHz": 2.5}, "O3": {"Vzz_1e21_V_per_m2": 7.85, "asymmetry": 0.42, "isotope": "17O", "quadrupole_coupling_size_MHz": 4.86, "highest_NQR_line_MHz": 1.41}, "O4": {"Vzz_1e21_V_per_m2": 8.23, "asymmetry": 0.41, "isotope": "17O", "quadrupole_coupling_size_MHz": 5.09, "highest_NQR_line_MHz": 1.48}, "O5": {"Vzz_1e21_V_per_m2": 7.82, "asymmetry": 0.14, "isotope": "17O", "quadrupole_coupling_size_MHz": 4.84, "highest_NQR_line_MHz": 1.45}, "O6": {"Vzz_1e21_V_per_m2": 7.77, "asymmetry": 0.25, "isotope": "17O", "quadrupole_coupling_size_MHz": 4.81, "highest_NQR_line_MHz": 1.43}, "O7": {"Vzz_1e21_V_per_m2": -11.3, "asymmetry": 0.88, "isotope": "17O", "quadrupole_coupling_size_MHz": 7.0, "highest_NQR_line_MHz": 1.89}, "O8": {"Vzz_1e21_V_per_m2": 14.7, "asymmetry": 0.3, "isotope": "17O", "quadrupole_coupling_size_MHz": 9.11, "highest_NQR_line_MHz": 2.69}, "O9": {"Vzz_1e21_V_per_m2": 7.97, "asymmetry": 0.31, "isotope": "17O", "quadrupole_coupling_size_MHz": 4.93, "highest_NQR_line_MHz": 1.45}, "O10": {"Vzz_1e21_V_per_m2": 8.19, "asymmetry": 0.09, "isotope": "17O", "quadrupole_coupling_size_MHz": 5.07, "highest_NQR_line_MHz": 1.52}}}, "structure": {"cell": {"a": 7.591, "b": 7.606, "c": 8.398, "alpha": 72.83, "beta": 74.16, "gamma": 71.95}, "sites": [["Li", "2i", 0.0925, 0.2916, 0.334], ["Ag", "2i", 0.3459, 0.5638, 0.4027], ["Ag", "2i", 0.419, 0.3012, 0.9851], ["H", "2i", 0.2259, 0.0144, 0.1746], ["H", "2i", 0.3783, 0.9953, 0.2673], ["P", "2i", 0.0999, 0.7131, 0.0938], ["P", "2i", 0.2607, 0.7581, 0.7319], ["P", "2i", 0.2635, 0.1731, 0.6726], ["O", "2i", 0.0969, 0.789, 0.8941], ["O", "2i", 0.1121, 0.1709, 0.8475], ["O", "2i", 0.1192, 0.505, 0.1467], ["O", "2i", 0.17, 0.7319, 0.6066], ["O", "2i", 0.1755, 0.2966, 0.5267], ["O", "2i", 0.237, 0.7899, 0.1356], ["O", "2i", 0.2749, 0.0919, 0.2183], ["O", "2i", 0.3196, 0.955, 0.6623], ["O", "2i", 0.43, 0.6105, 0.7867], ["O", "2i", 0.4351, 0.2085, 0.6994]], "relaxed_in": "r²SCAN", "starting_structure": "a calculated one from the Materials Project"}, "ground_state": {"method": "r²SCAN", "program": "dft", "energy_above_hull_meV_per_atom": 15, "magnetic_order": "none"}, "notes_on_the_results": {"notes": ["Where the asymmetry is near 1, Vzz's sign and axis say little."]}, "run_times": {"this_property": ["r²SCAN single point with electric field gradients (36 atoms, 100 k-points): 27 s on 16 vCPUs (AMD EPYC)."]}}